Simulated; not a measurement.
{"formula": "MnPt2", "space_group": "Cmcm", "property": "magnetocrystalline anisotropy and orbital moments", "method": {"name": "r²SCAN with spin–orbit coupling, in the projected form, by second variation, summed by tetrahedra", "program": "dft", "known_error": "On 20 ferromagnetic metals in our tests, given their measured structures and orders, it had the measured easy direction for 16 and the anisotropy constant within a factor of two for 10, but another order can reverse its sign. r²SCAN has no unique form for spins that can tilt. On 60 random magnets with small cells, in the DFT code but with smearing, older PAW data and coarser k-meshes, the spin–orbit part in its multicollinear form, which we trust less, differed from the projected form's by a median of 21%, and had the other sign for 6. In the projected form, second variation came within 10% of self-consistent runs for 56 of the 58 of those that had both."}, "notes": ["In the calculated order, spins are opposed in all of the Mn–Mn pairs at 2.85 Å and in none at 3.83 Å. The real crystal's pattern can be another.", "With so heavy an element, second variation can be a third off a self-consistent result.", "The anisotropy is for 0 K, and includes the dipolar energy. We haven't tested the orbital moments against measurements.", "An element's sites are numbered as they come in the structure.", "The remaining notes are on the crystal's structure and ground state.", "r²SCAN can give a metal moments that are too large, or that the real one lacks, and can choose the wrong order.", "r²SCAN's large moments on Mn made several metals' volumes over 5% too large in our tests."], "caution": "The crystal's structure or ground state is in some doubt; see the notes after the results.", "values": {"anisotropy_constant_MJ_per_m3": 7.61, "anisotropy_energy_meV_per_magnetic_atom": 2.1, "easy_axis": "a", "direction_is_clear_of_the_k_point_error": true, "orbital_moments_μB": {"spins along a": {"Mn": 0.042, "Pt1": 0.001, "Pt2": 0.01}, "spins along b": {"Mn": 0.034, "Pt1": 0.004, "Pt2": 0.009}}}, "structure": {"cell": {"a": 3.832, "b": 11.813, "c": 3.968}, "sites": [["Mn", "4c", 0, 0.0866, 0.25], ["Pt", "4c", 0, 0.4206, 0.25], ["Pt", "4c", 0, 0.7446, 0.25]], "relaxed_in": "r²SCAN", "starting_structure": "a calculated one from the Alexandria database"}, "ground_state": {"method": "r²SCAN", "program": "dft", "energy_above_hull_meV_per_atom": 34, "magnetic_order": "antiferromagnetic"}, "notes_on_the_results": {"notes": ["Spin–orbit coupling is added to the collinear state by second variation. In r²SCAN the spin moments within atomic spheres are Mn ±4.04, Pt1 ±0.07 μB.", "The easiest direction is a. Spins along b cost 2.13 meV per magnetic atom more, and along c, the hardest, 2.18. The barrier between the first two is K = 7.61 MJ/m³, to within about 0.29 from the k-points and how they are summed.", "In meV per magnetic atom, the energy along b less that along a is made of +1.86 from spin–orbit coupling in second variation with smearing, +0.16 from removing the smearing and +0.11 from the dipolar fields between the atoms (without a sample's shape). Half the change in each element's spin–orbit energy is Mn −0.22, Pt +1.80. That splits what two elements cause together equally between them, and would add up to the first part if second order were exact.", "Orbital moments are means over a site's atoms, projected on orthogonalised (Löwdin) atomic orbitals, in second variation, and positive where parallel to the atom's spin.", "The dipolar part is summed over the spin density of the run without spin–orbit coupling. It leaves out each atom's field on itself, taking an atom to be all the points that lie nearest to it.", "In its projected form, r²SCAN sees the spin density only along the direction that is being tested, so a tilt of the spins away from that direction has no exchange field.", "The finest k-mesh has 15,552 points. The directions' energies are summed on it by tetrahedra, which have no smearing but converge more slowly with the k-mesh. The density, the spin and orbital moments and the elements' shares have a Gaussian smearing of 0.1 eV. The PAW data and the cutoff, of 627 eV, are the defaults of the DFT code.", "The remaining notes are on the crystal's structure and ground state.", "Another structure of this formula, one built by analogy with a form of MnPd₂, in space group Pnma, lies 21 meV per atom below the crystal."]}, "run_times": {"this_property": ["r²SCAN single point (6 atoms, 576 k-points, spin-polarised): 52 s on 4 vCPUs (Intel Xeon).", "NumPy and SciPy, dipolar sum over the spin density: 5 s on 4 vCPUs (Intel Xeon).", "r²SCAN single point with force-theorem magnetic anisotropy, continued from the converged state, 2 runs (6 atoms, 576 k-points, spin-polarised): 8.9 min (4,608-point k-mesh for the non-self-consistent bands) and 22 min (15,552-point k-mesh for the non-self-consistent bands) on 4 vCPUs (Intel Xeon).", "Together these used 2.1 vCPU-hours."]}}